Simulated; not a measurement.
{"formula": "SrGa2PaI8", "space_group": "P2/m", "property": "magnetic ground state among collinear orders", "method": {"name": "r²SCAN+rVV10", "program": "dft", "known_error": "On compounds of Ce, Yb and the actinides in our tests, it told rightly whether a magnet has a net moment or is an antiferromagnet in 29 of 41, and gave moments to 30 of 43 that have no magnetic order. Its competing phases and elements may have used any of our builds. Put on one zero, their energies agreed within 0.13 meV per atom in nine of ten, but about one magnetic run in fifty ended in another state."}, "notes": ["The moments are spins alone, and a site's is that within a sphere whose radius is about 0.4 of its atom's shortest bond.", "The values with spin–orbit coupling rest on a further run, with no atom moved and the spins started along c. All the others leave it out.", "Few compounds of Pa have been made, so a missing competing phase is likelier than usual.", "A partly filled 5f shell has several states in r²SCAN, and a calculation can end in one that is up to 0.1 eV per atom above the lowest, with another gap and another ranking of the magnetic orders.", "The moments on protactinium are the spins alone, without the orbital moment, which opposes the spin and is usually as large or larger. The real moments on protactinium, and their order, may be quite different, or they may vanish.", "r²SCAN puts the filled 5f levels of protactinium too high and the empty ones too low, so the real gap may be much wider than r²SCAN's, as it was by 1.5 to 2 eV in our tests of three dioxides.", "With spin–orbit coupling a gap in r²SCAN+rVV10 is usually too narrow, so it needn't be nearer the real one than the gap without."], "caution": "Some of these results are doubtful; see the notes after them.", "structure": {"cell": {"a": 7.214, "b": 9.284, "c": 7.724, "beta": 91.23}, "sites": [["Sr", "1a", 0, 0, 0], ["Ga", "2l", 0.5, 0.2387, 0.5], ["Pa", "1b", 0, 0.5, 0], ["I", "2m", 0.2536, 0, 0.3495], ["I", "2n", 0.2265, 0.5, 0.3282], ["I", "4o", 0.2521, 0.2666, 0.8517]], "relaxed_in": "r²SCAN+rVV10", "starting_structure": "a calculated one from the Alexandria database"}, "values": {"magnetic_order": "ferromagnetic", "kind_of_order_is_decided_in_this_method": false, "net_moment_μB_per_formula_unit": 1.0, "magnetisation_T": 0.023, "site_moments_μB": {"Pa": 1.04}, "with_spin_orbit": {"sizes_of_spin_moments_μB": {"Pa": 0.95}, "net_spin_moment_μB_per_formula_unit": 0.94}, "without_it_on_the_same_k_points": {"sizes_of_spin_moments_μB": {"Pa": 1.04}, "net_spin_moment_μB_per_formula_unit": 1.0}, "list_of_orders": [{"order": "spins opposed in all of the Pa–Pa pairs at 7.21 Å, none at 7.72 Å and all at 9.28 Å", "energy_meV_per_magnetic_atom": -0.3}, {"order": "spins opposed in all of the Pa–Pa pairs at 7.21 Å, none at 7.72 Å and none at 9.28 Å", "energy_meV_per_magnetic_atom": -0.3}, {"order": "spins opposed in none of the Pa–Pa pairs at 7.21 Å, all at 7.72 Å and all at 9.28 Å", "energy_meV_per_magnetic_atom": -0.2}, {"order": "spins opposed in none of the Pa–Pa pairs at 7.21 Å, all at 7.72 Å and none at 9.28 Å", "energy_meV_per_magnetic_atom": -0.2}, {"order": "parallel spins", "energy_meV_per_magnetic_atom": 0}]}, "ground_state": {"method": "r²SCAN+rVV10", "program": "dft", "energy_above_hull_meV_per_atom": 74}, "notes_on_the_results": {"notes": ["By their coarse meshes of k-points, the list's energies can be several meV off.", "The magnetic order is undecided, since the lowest states are too close to rank with confidence. One of them has opposed spins and no net moment, and the values are for another. The spins lie 7.2 Å or more apart and hardly couple, so they would be paramagnetic at all but the lowest temperatures.", "No state is clearly lower than this one, of those found from nine collinear starts. The list's distances and energies, per Pa, are from rougher runs with fewer k-points, on the structure relaxed from parallel spins. With the full k-points, and relaxed only where that promised a gain, the best other state lies 0.3 meV per Pa lower. That is so slight that parallel spins are shown by convention. The gap depends on the order: in r²SCAN+rVV10 and on the same k-points, another state, with opposed spins and no net moment, has a gap that is 0.07 eV wider. The list leaves out further states, from −0.2 up."]}}